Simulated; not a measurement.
{"formula": "Rb3Tl2I5", "space_group": "C2/m", "property": "point defect", "of": {"defect": "F on I's site", "site": ["I", "4i", 0.1962, 0, 0.3111]}, "method": {"name": "HSE06 supercell at one k-point, with the atoms held where r²SCAN+rVV10 left them after a search in PBEsol, and corrected for its size", "program": "VASP 6.6.1, with our DFT code for the band gap and the permittivities, and pydefect 0.10.1 for the correction"}, "notes": ["Charges from +2 to −2 were calculated, in a supercell of 50 atoms whose images lie 12.4 Å apart. There, at one mean-value k-point, away from Γ, VASP relaxed 21 defect structures with PBEsol, and then, with r²SCAN+rVV10, the best at each charge that the defect held. A relaxation stops, often at its first step in the second functional, once it is predicted to gain under 4 meV more in the first or 8 meV in the second, and that gain is counted. One that runs out of steps may have up to 50 meV left. The size correction (after Kumagai and Oba) uses a static permittivity of 6.9 to 8.9 by axis. Of three sites it is on the one that is lowest at a charge of 0, by 0.03 and 0.07 eV in PBEsol. Its other charges were started only there, and on another site its levels may differ.", "An electron that might trap itself beside it wasn't sought.", "The remaining notes are on the crystal's structure and ground state.", "Without spin–orbit coupling, the gap in r²SCAN+rVV10 of a halide of Tl or Pb is typically about 10% too narrow.", "With spin–orbit coupling a gap in r²SCAN+rVV10 is usually too narrow, so it needn't be nearer the real one than the gap without."], "caution": "Some of these results are doubtful; see the notes after them.", "structure": {"cell": {"a": 16.777, "b": 5.072, "c": 12.377, "beta": 119.38}, "sites": [["Rb", "2a", 0, 0, 0], ["Rb", "4i", 0.2038, 0, 0.7958], ["Tl", "4i", 0.4021, 0, 0.5961], ["I", "2c", 0, 0, 0.5], ["I", "4i", 0.1962, 0, 0.3111], ["I", "4i", 0.402, 0, 0.1075]], "relaxed_in": "r²SCAN+rVV10", "starting_structure": "a calculated one from the Alexandria database"}, "values": {"stable_charges": null, "transition_levels": null}, "ground_state": {"method": "r²SCAN+rVV10", "program": "our DFT code", "energy_above_hull_meV_per_atom": 13, "magnetic_order": "none"}, "notes_on_the_results": {"notes": ["VASP then ran HSE06 on four of the defect's structures and on the perfect cell, with the atoms held. Those are the states that were stable in r²SCAN or might become so, and the hybrid hasn't tested any other charge. The valence-band top is the perfect cell's highest level, moved by r²SCAN's step from its k-point to the true top, and the gap of 3.8 eV is HSE06's by our DFT code. These values leave out spin–orbit coupling, which narrows the ground state's gap by 0.44 eV.", "Its levels in HSE06 aren't settled, since the study in r²SCAN, with self-interaction taken out, traps a hole on it, and the hybrid binds it less than that study does, and by under 0.6 eV if at all, on a structure from that study.", "Counting from the valence-band top, the study from r²SCAN+rVV10's energies, in the same gap, has (+1/0) at 0.50 eV; (0/−1) at 3.16 eV; (−1/−2) at 3.55 eV. That study's energy at a charge of +1 isn't plain r²SCAN's, whose self-interaction tends to spread a carrier. The trapped hole's energy is taken from its orbital, as calculated in the same structure without that carrier. Not all of that study's levels are settled.", "These further numbers aren't settled. By HSE06's own states, at +1, 0, −1 and −2, (+1/0) lies 0.16 eV above the valence-band top, (0/−1) lies 0.43 eV below the conduction-band bottom and (−1/−2) lies 0.11 eV below the conduction-band bottom. The energy of so spread a hole depends on the cell. At its one k-point, the perfect crystal's highest filled level lies 0.03 eV below the valence-band top, and the hole gains up to 0.06 eV by exchange with itself."], "on_the_method": {"known_error": "This sort of defect wasn't checked systematically, but donors' levels deeper than 0.1 eV were 0.3 eV from measured ones on average, and anion vacancies' 0.5 eV."}}, "run_times": {"this_property": ["Our DFT code, r²SCAN single point, 2 runs (10 atoms): 10 s (20 k-points) and 22 s (108 k-points) on 4 vCPUs (Intel Xeon).", "Our DFT code, r²SCAN single point with band energies (10 atoms, 20 k-points, bands at 62 k-points): 12 s on 16 vCPUs (Intel Xeon).", "Our DFT code, r²SCAN single point with band energies, 2 runs (10 atoms): 16 s (54 k-points, bands at 4 k-points) and 44 s (20 k-points, bands at 44 k-points) on 4 vCPUs (Intel Xeon).", "Our DFT code, HSE06 single point with band energies (10 atoms, 16 k-points, bands at 4 k-points): 77 s on 16 vCPUs (AMD EPYC).", "Our DFT code, r²SCAN DFPT Γ-point phonons, permittivity and Born charges with their ground state (10 atoms, 20 k-points, further k-points of its own for the field's response): 71 s on 16 vCPUs (Intel Xeon).", "pydefect, finite-size charge corrections, 24 runs: 1 to 5 s each on 4 vCPUs, summing to 59 s.", "Its runs, timed or not, include those on the perfect crystal, and the semilocal search for the defect's structures."]}}